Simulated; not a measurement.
{"formula": "La3MnBi5", "space_group": "P6_3/mcm", "property": "magnetic moments under pressure", "method": {"name": "r²SCAN+rVV10, from cells of slightly less and more volume with the shape and atoms relaxed, at 0 K", "program": "dft", "known_error": "In our tests of r²SCAN on three strongly magnetic metals, the net moment's fall with pressure was within 12% of the measured one in two of them, but three times too small in YFe₂, and in 29 crystals whose d ln m/d ln V was 1 or more, another meta-GGA found no magnetic order in half, and typically differed by a factor of two in the rest."}, "notes": ["The values leave out spin–orbit coupling.", "The remaining notes are on the crystal's structure and ground state.", "r²SCAN+rVV10 can give a metal moments that are too large, or that the real one lacks, and can choose the wrong order."], "structure": {"cell": {"a": 9.745, "c": 6.51}, "sites": [["La", "6g", 0.3785, 0, 0.25], ["Mn", "2b", 0, 0, 0], ["Bi", "4d", "1/3", "2/3", 0], ["Bi", "6g", 0.7468, 0, 0.25]], "relaxed_in": "r²SCAN+rVV10", "starting_structure": "a measured one from the Crystallography Open Database"}, "values": {"log_moment_slope_with_log_volume": 0.42, "hydrostatic_bulk_modulus_GPa": 55.9}, "ground_state": {"method": "r²SCAN+rVV10", "program": "dft", "energy_above_hull_meV_per_atom": 35, "magnetic_order": "ferromagnetic"}, "notes_on_the_results": {"notes": ["With 2% less and more volume (steps of 0.02 in ln V), and the shape and atoms relaxed, in the same magnetic order, the pressure changes by +1.17 and −1.07 GPa, which is a bulk modulus of 55.9 GPa. Each 1% of volume changes a by 0.32% and c by 0.36%.", "The integral of the spin density's size, which is 0.56 μB per atom, changes by −0.85% when squeezed and by +0.82% when stretched, so d ln m/d ln V is 0.42. The net moment changes by +0.002 and −0.003 μB per formula unit."]}, "run_times": {"this_property": ["r²SCAN+rVV10 relaxation in a fixed cell, 5 runs (18 atoms, 200 k-points, spin-polarised): from 2.0 min (2 steps) to 3.9 min (3 steps) on 16 vCPUs (Intel Xeon), summing to 14 min."]}}